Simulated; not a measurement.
{"formula": "Mn2GeCl6", "space_group": "C2/m", "property": "magnetic ground state among collinear orders", "method": {"name": "r²SCAN+U+rVV10 (U = 1.7 eV on Mn)", "program": "dft", "known_error": "On oxides and halides with a U in our tests, it told rightly whether a magnet has a net moment or is an antiferromagnet in 158 of 184, missed measured ordered moments by 0.3 μB on average, and gave an order to 10 of 11 that really have none. Its competing phases and elements may have used any of our builds. Put on one zero, their energies agreed within 0.13 meV per atom in nine of ten, but about one magnetic run in fifty ended in another state."}, "notes": ["The moments are spins alone, and a site's is that within a sphere whose radius is about 0.4 of its atom's shortest bond.", "A label such as Cl2 counts that element's sites, in the structure's order.", "In our tests on five chlorides and bromides, the gap in r²SCAN with a U was up to 1.5 eV too narrow."], "caution": "Some of these results are doubtful; see the notes after them.", "values": {"magnetic_order": "antiferromagnetic", "kind_of_order_is_decided_in_this_method": true, "net_moment_μB_per_formula_unit": 0.0, "site_moments_μB": {"Mn": [4.47, -4.47], "Cl2": [0.04, -0.04], "Cl1": [0.05, -0.05]}, "list_of_orders": [{"order": "the ground state's order (spins opposed in none of the Mn–Mn pairs at 3.69 Å, none at 3.70 Å, none at 6.41 Å and all at 6.46 Å)", "energy_meV_per_magnetic_atom": -2.5}, {"order": "spins opposed in all of the Mn–Mn pairs at 3.69 Å, none at 3.70 Å, none at 6.41 Å and none at 6.46 Å", "energy_meV_per_magnetic_atom": -2.4}, {"order": "spins opposed in none of the Mn–Mn pairs at 3.69 Å, half at 3.70 Å, all at 6.41 Å and half at 6.46 Å", "energy_meV_per_magnetic_atom": -1.1}, {"order": "spins opposed in all of the Mn–Mn pairs at 3.69 Å, half at 3.70 Å, all at 6.41 Å and half at 6.46 Å", "energy_meV_per_magnetic_atom": -0.8}, {"order": "parallel spins", "energy_meV_per_magnetic_atom": 0}]}, "structure": {"cell": {"a": 6.412, "b": 11.069, "c": 6.613, "beta": 111.8}, "sites": [["Mn", "4g", 0, 0.1665, 0], ["Ge", "2c", 0, 0, 0.5], ["Cl", "4i", 0.2373, 0, 0.2447], ["Cl", "8j", 0.2343, 0.1718, 0.7692]], "relaxed_in": "r²SCAN+U+rVV10 (U = 1.7 eV on Mn)", "starting_structure": "a calculated one from the Alexandria database"}, "ground_state": {"method": "r²SCAN+U+rVV10", "program": "dft", "energy_above_hull_meV_per_atom": 53}, "notes_on_the_results": {"notes": ["By their coarse meshes of k-points, the list's energies can be several meV off.", "The crystal's relaxation began in space group C2/c with 18 atoms in the primitive cell, and ended within 0.03 Å of the higher symmetry of space group C2/m.", "Spins are parallel out to 6.41 Å, and opposed in all of the Mn–Mn pairs at 6.46 Å and in all at 6.61 Å. The spins form alternating (001) layers, 6.1 Å apart.", "This is the lowest state found from 17 collinear starts. The list's distances and energies, per Mn, are from rougher runs with fewer k-points, on the structure relaxed from parallel spins. With the two compared states relaxed and with the full k-points, this state lies 2.5 meV per Mn below parallel spins. The list leaves out further states, from −0.2 up."]}}